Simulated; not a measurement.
{"formula": "TiNI", "space_group": "Pmmn", "property": "self-trapping of a carrier as a small polaron", "of": {"carrier": "electron"}, "method": {"name": "r²SCAN+rVV10 supercell at one k-point, searched from several distortions in PBEsol, with the carrier's self-interaction avoided by taking its energy from an orbital of the distorted, neutral cell and its forces from a run with a twentieth of it", "program": "VASP 6.6.1, with our DFT code for the permittivities", "known_error": "In 34 cases in oxides and halides, of which only three were free holes, it agreed with measurement on whether a carrier traps itself."}, "notes": ["A starting distortion around a single atom was calculated for Ti, and for no other element.", "The values leave out spin–orbit coupling."], "caution": "The crystal's structure or ground state is in some doubt; see the notes after the results.", "structure": {"origin_choice": 2, "cell": {"a": 3.521, "b": 3.928, "c": 9.026}, "sites": [["Ti", "2a", 0.25, 0.25, 0.0777], ["N", "2b", 0.25, 0.75, 0.0342], ["I", "2b", 0.25, 0.75, 0.6796]], "relaxed_in": "r²SCAN+rVV10", "starting_structure": "a measured one from the Crystallography Open Database"}, "values": {"trapping_energy_eV": 0.0}, "ground_state": {"method": "r²SCAN+rVV10", "program": "our DFT code", "energy_above_hull_meV_per_atom": 0, "magnetic_order": "none"}, "notes_on_the_results": {"notes": ["The supercell has 48 atoms, and its images lie 10.6 Å apart. In that cell, at one mean-value k-point, away from Γ, VASP relaxed two starting distortions with PBEsol, in which none bound the electron, and then the likeliest of them with r²SCAN+rVV10. In r²SCAN+rVV10, at that k-point, the undistorted cell's lowest empty orbital is 81% on Ti, 13% on I and 6% on N, counting only what lies within spheres about the atoms, which would miss much of it if it is s-like.", "No self-trapped electron was found. From the likeliest starting structure it spread too far to count as localised in both functionals, even when the forces that it exerts on the atoms were artificially increased. So the trapping energy is given as 0. A large polaron, wider than the cell, isn't ruled out.", "The remaining notes are on the crystal's structure and ground state.", "In r²SCAN+rVV10, a gap as narrow as this crystal's is often half the real one, or less."]}, "run_times": {"this_property": ["Our DFT code, r²SCAN single point, 2 runs (6 atoms): 8 s (80 k-points) and 13 s (720 k-points) on 4 vCPUs (AMD EPYC).", "Our DFT code, r²SCAN single point with band energies (6 atoms, 336 k-points, bands at 303 k-points): 7 s on 16 vCPUs (AMD EPYC).", "Our DFT code, r²SCAN single point with band energies, 2 runs (6 atoms, 336 k-points): 9 s (bands at 4 k-points) and 14 s (bands at 15 k-points) on 4 vCPUs (AMD EPYC).", "Our DFT code, r²SCAN DFPT permittivity and Born charges with their ground state (6 atoms, 64 k-points): 3.2 min on 4 vCPUs (AMD EPYC).", "Our DFT code, r²SCAN DFPT Γ-point phonons with their ground state (6 atoms, 64 k-points): 6.9 min on 4 vCPUs (AMD EPYC)."]}}